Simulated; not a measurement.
{"formula": "Pd5AuBi", "space_group": "P4/mmm", "property": "optical response and colour of a metal", "method": {"name": "r²SCAN", "program": "dft", "known_error": "In our tests on 21 metals, its reflectance near 633 nm missed the measured one by 4 percentage points in the median, but by 19 to 28 in copper, TiN and AuAl₂, and in an earlier test by 38 in VN."}, "notes": ["The spectrum is that of independent particles, without local fields or spin–orbit coupling. The free electrons' damping isn't calculated, but taken as 0.1 eV. The transitions between bands are smeared by 0.1 eV, and their lifetimes, which would smooth peaks and dips, are left out.", "A reflectance is a flat surface's at normal incidence, and the colour is that of its mirror reflection in daylight. They and ε are means over polarisations. The film is free-standing and has that mean ε, and the sunlight is AM1.5G. The sphere is far smaller than the wavelength, and a value for a range is a mean over photon energy.", "The lowest plasmon is taken as the first energy at which ε₁ rises through zero with an ε₂ under 2, or under 5 if that zero is sharp. The strongest peak of energy loss can lie far higher. Over 8 eV ε₁ often grazes zero, so the plasmon can be many eV wide, and another zero could have counted. Its energy hasn't been tested against measurement."], "values": {"unscreened_plasma_energy_of_free_electrons_eV": 5.44, "least_unscreened_plasma_energy_over_polarisations_eV": 5.14, "polarisation_of_plasmon_and_onset": "along c", "lowest_plasmon_eV": 21.88, "interband_onset_eV": null, "reflectance_percent": {"450 nm": 57, "550 nm": 58, "633 nm": 63, "650 nm": 64}, "permittivity_at_633_nm": {"ε1": -8.6, "ε2": 17}, "interband_ε2": {"0.5 eV": 80, "0.75 eV": 34, "1 eV": 33, "1.25 eV": 25, "1.5 eV": 26, "2 eV": 16, "3 eV": 11, "5 eV": 5.0}, "plasmonic_quality_−ε1/ε2_at_633_nm": 0.5, "colour_CIELAB": {"L*": 81, "a*": 2, "b*": 2, "C*": 3}, "sunlight_absorbed_by_an_opaque_piece_percent": 34, "daylight_through_a_10_nm_film_percent": 26, "width_of_hyperbolic_range_eV": 0.0, "absorption_of_a_small_sphere_in_water_um2_per_um3": {"400 to 700 nm": 18, "700 to 1350 nm": 4.7}, "mean_interband_ε2_from_800_to_2500_nm": 34}, "structure": {"cell": {"a": 3.979, "c": 7.803}, "sites": [["Pd", "1a", 0, 0, 0], ["Pd", "4i", 0, 0.5, 0.2565], ["Au", "1c", 0.5, 0.5, 0], ["Bi", "1b", 0, 0, 0.5]], "relaxed_in": "r²SCAN", "starting_structure": "a calculated one from the Alexandria database"}, "ground_state": {"method": "r²SCAN", "program": "dft", "energy_above_hull_meV_per_atom": 57, "magnetic_order": "none"}, "notes_on_the_results": {"notes": ["The free electrons' plasma energy is 5.44 eV (5.1 across c and 6.0 along c). The plasmon is given for light polarised along c, where the crystal conducts best. That polarisation's ε₁ first rises through zero at 7.94 eV, but with an ε₂ of 2.8 that is too damped to count as a plasmon. With such a loss a zero counts only if its width is under a fifth of its energy, and this one's width is more than that energy. The lowest zero that is sharp, or has little loss, is the plasmon at 21.88 eV.", "For light polarised along c, the ε₂ of the transitions between bands is already over 1 at 0.3 eV, the lowest energy that is looked at, so no onset is given. A clear window, in which it stays under 1 just above the plasmon, is looked for only where the plasmon lies under 5 eV.", "At 633 nm, depending on the polarisation, it reflects 62% across c and 65% along c, a contrast of 3 points.", "The absorption of a small sphere of it in water has no strong, clear peak between 0.5 and 5 eV, but rises to 92 μm² per μm³ by 5 eV. The sphere's plasmon needs ε₁ near −3.5 and a small ε₂.", "From 6.94 eV to 7.93 eV, ε₁ is negative for one polarisation and positive for another. But to count as hyperbolic it has to be larger in size than ε₂ in both, and no such range is 0.05 eV wide. Within that stretch it comes nearest at 7.48 eV, where ε is 0.27 + 3.1i across c and −0.40 + 2.9i along c."]}, "run_times": {"this_property": ["r²SCAN single point with independent-particle optics (7 atoms, 486 k-points, 125 bands, k·p interpolation between the k-points): 82 s on 4 vCPUs (AMD EPYC)."]}}